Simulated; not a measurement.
{"formula": "Rb2TlAgBr6", "space_group": "P2_1/c", "property": "orbital make-up of the electronic states", "method": {"name": "r²SCAN+rVV10, with Löwdin's projections of the states", "program": "our DFT code", "known_error": "In our tests on 61 crystals, our DFT code and VASP agreed within 0.05 eV on a centre and 1 point on a share nine times in ten, but another choice of orbitals often changes a share by 10 to 60% of itself, and typically moves a centre by 0.1 eV, or by 0.3 for an early metal's d and 0.7 for a metal's p."}, "notes": ["Our DFT code projects the states on free atoms' orbitals, made orthogonal by Löwdin's method, and our own script averages over energy, so counts and shares are approximate.", "A shell's centre is the mean energy of the middle 80% of its filled states, over all its element's atoms, and its marks are the means around their 10% and 90% points. Its count includes its share of the bonds, so a formally empty shell has one too.", "Energies are from the valence-band top, and states are counted down to −12 eV, or −17 for Rb 4p, Tl 6s, Tl 6p and Br 4p. A shell may have gaps between its marks, so its centre is a mean and needn't be a level. Weight in a distant band can pull a mark far out, and the centre too.", "The shares of the highest filled and the lowest empty state are means over any states that are degenerate with them. Those within 0.3 eV can differ, since a flatter band nearby can outweigh that state.", "The rest of the states lies in shells that aren't named, such as most elements' outer s, or in no orbital, as between the atoms. Most metals' empty p shells aren't projected on, so their neighbours' counts and shares take in part of that weight.", "These states are calculated without spin–orbit coupling, which would split Br 4p, Rb 4p and Tl 6p.", "The remaining notes are on the crystal's structure and ground state.", "r²SCAN+rVV10 puts Cu's and Ag's filled d levels too high, so such a compound's gap is typically 1 to 2 eV too narrow, and can close."], "caution": "The crystal's structure or ground state is in some doubt; see the notes after the results.", "structure": {"cell": {"a": 7.486, "b": 7.829, "c": 13.253, "beta": 123.95}, "sites": [["Rb", "4e", 0.2745, 0.0691, 0.7501], ["Tl", "2a", 0, 0, 0], ["Ag", "2d", 0.5, 0, 0.5], ["Br", "4e", 0.1854, 0.5042, 0.7483], ["Br", "4e", 0.2291, 0.6972, 0.0292], ["Br", "4e", 0.3355, 0.1983, 0.033]], "relaxed_in": "r²SCAN+rVV10", "starting_structure": "a calculated one from the Alexandria database"}, "values": {"filled_shells": {"Rb 4p": {"electrons_per_atom": 6.0, "centre_eV": -9.76, "lower_mark_eV": -9.8, "upper_mark_eV": -9.7}, "Tl 6s": {"electrons_per_atom": 1.2, "centre_eV": -6.01, "lower_mark_eV": -10.2, "upper_mark_eV": -3.0}, "Tl 6p": {"electrons_per_atom": 1.4, "centre_eV": null, "lower_mark_eV": null, "upper_mark_eV": -1.7}, "Ag 4d": {"electrons_per_atom": 9.8, "centre_eV": -2.64, "lower_mark_eV": -3.7, "upper_mark_eV": -0.9}, "Br 4p": {"electrons_per_atom": 5.5, "centre_eV": -1.92, "lower_mark_eV": -3.8, "upper_mark_eV": -0.9}}, "shares_within_0.3_eV_of_the_valence_band_top_percent": {"Br 4p": 66, "Ag 4d": 29, "Tl 6p": 1, "the rest": 3}, "shares_within_0.3_eV_of_the_conduction_band_bottom_percent": {"Br 4p": 52, "Tl 6s": 29, "Ag 4d": 3, "the rest": 16}, "shares_of_the_highest_filled_state_percent": {"Br 4p": 68, "Ag 4d": 30, "the rest": 2}, "shares_of_the_lowest_empty_state_percent": {"Br 4p": 55, "Tl 6s": 23, "Ag 4d": 6, "the rest": 16}}, "ground_state": {"method": "r²SCAN+rVV10", "program": "our DFT code", "energy_above_hull_meV_per_atom": 0, "magnetic_order": "none"}, "notes_on_the_results": {"notes": ["Part of Tl 6p lies far down, among the s bands, which pull its lower mark down to −14.3 eV, and can pull its centre too, which comes out at −6.58 eV, so neither is given as a value.", "The highest energy at which Rb 4p holds most of the states is −9.66 eV, and the next band begins 3.20 eV above that.", "The remaining notes are on the crystal's structure and ground state.", "Learned potentials relaxed some other structures of this formula and put them higher, and DFT didn't calculate them, so one may still be lower."]}, "run_times": {"this_property": ["Our DFT code, r²SCAN+rVV10 single point with density of states (20 atoms, 48 k-points, 280-point k-mesh for the density of states): 86 s on 16 vCPUs (Intel Xeon)."]}}